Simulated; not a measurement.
{"formula": "PbZrO3", "space_group": "Pnma", "property": "orbital make-up of the electronic states", "method": {"name": "r²SCAN, with Löwdin's projections of the states", "program": "our DFT code", "known_error": "In our tests on 61 crystals, our DFT code and VASP agreed within 0.05 eV on a centre and 1 point on a share nine times in ten, but another choice of orbitals often changes a share by 10 to 60% of itself, and typically moves a centre by 0.1 eV, or by 0.3 for an early metal's d and 0.7 for a metal's p."}, "notes": ["Our DFT code projects the states on free atoms' orbitals, made orthogonal by Löwdin's method, and our own script averages over energy, so counts and shares are approximate.", "A shell's centre is the mean energy of the middle 80% of its filled states, over all its element's atoms, and its marks are the means around their 10% and 90% points. Its count includes its share of the bonds, so a formally empty shell has one too.", "What a shell has below the lowest energy that is counted, as in the 2s bands of N, O and F, is left out, so its count can be short.", "Energies are from the valence-band top, and states are counted down to −12 eV, or −17 for Pb 6s. A shell may have gaps between its marks, so its centre is a mean and needn't be a level. Weight in a distant band can pull a mark far out, and the centre too.", "The shares of the highest filled and the lowest empty state are means over any states that are degenerate with them. Those within 0.3 eV can differ, since a flatter band nearby can outweigh that state.", "The rest of the states lies in shells that aren't named, such as most elements' outer s, or in no orbital, as between the atoms. Most metals' empty p shells aren't projected on, so their neighbours' counts and shares take in part of that weight.", "These states are calculated without spin–orbit coupling, which would split Pb 6p.", "The remaining notes are on the crystal's structure and ground state.", "The gap in r²SCAN is typically 20 to 30% too narrow, by our tests.", "With spin–orbit coupling a gap in r²SCAN is usually too narrow, so it needn't be nearer the real one than the gap without."], "caution": "The crystal's structure or ground state is in some doubt; see the notes after the results.", "structure": {"cell": {"a": 5.853, "b": 8.255, "c": 5.847}, "sites": [["Pb", "4c", 0.0132, 0.25, 0.4924], ["Zr", "4a", 0, 0, 0], ["O", "4c", 0.4916, 0.25, 0.5703], ["O", "8d", 0.2177, 0.5379, 0.7173]], "relaxed_in": "r²SCAN", "starting_structure": "a calculated one from the Materials Project"}, "values": {"filled_shells": {"Pb 6s": {"electrons_per_atom": 1.9, "centre_eV": -5.74, "lower_mark_eV": -7.4, "upper_mark_eV": -0.6}, "Pb 6p": {"electrons_per_atom": 0.9, "centre_eV": -3.24, "lower_mark_eV": -4.4, "upper_mark_eV": -1.7}, "Zr 4d": {"electrons_per_atom": 1.8, "centre_eV": -3.47, "lower_mark_eV": -5.5, "upper_mark_eV": -1.7}, "O 2p": {"electrons_per_atom": 4.9, "centre_eV": -2.37, "lower_mark_eV": -4.3, "upper_mark_eV": -0.9}}, "shares_within_0.3_eV_of_the_valence_band_top_percent": {"O 2p": 76, "Pb 6s": 19, "Zr 4d": 2, "Pb 6p": 1, "the rest": 2}, "shares_within_0.3_eV_of_the_conduction_band_bottom_percent": {"Pb 6p": 57, "Zr 4d": 21, "O 2p": 7, "the rest": 14}, "shares_of_the_highest_filled_state_percent": {"O 2p": 76, "Pb 6s": 22, "Pb 6p": 1, "the rest": 1}, "shares_of_the_lowest_empty_state_percent": {"Pb 6p": 61, "Zr 4d": 17, "O 2p": 6, "the rest": 16}}, "ground_state": {"method": "r²SCAN", "program": "our DFT code", "energy_above_hull_meV_per_atom": 46, "magnetic_order": "none"}, "notes_on_the_results": {"notes": ["The remaining notes are on the crystal's structure and ground state.", "Another structure of this formula, a measured one (COD 2003071) in space group Pbam, lies 12 meV per atom below the crystal."]}, "run_times": {"this_property": ["Our DFT code, r²SCAN single point with density of states (20 atoms, 75 k-points, 700-point k-mesh for the density of states): 23 s on 16 vCPUs (AMD EPYC)."]}}